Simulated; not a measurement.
{"formula": "FeGa2GeO6", "space_group": "C2/c", "property": "effective masses", "method": {"name": "r²SCAN+U without spin–orbit coupling or phonons, as the bare bands' conductivity masses, averaged over each edge's carriers at 300 K", "program": "The DFT code and BoltzTraP2 26.3.1"}, "notes": ["A carrier's mass is the harmonic mean over directions.", "The distance to the next band is the least at one k-point, among the states within 0.1 eV of the edge.", "The moments are held in their order, which a real crystal may have lost at 300 K. Another order, even of nearly the same energy, can halve or double a heavy mass.", "Values are capped at 50 mₑ. A heavier mass is only rough, and the interpolation's noise can make it far too light.", "These masses can depend strongly on the U, and with the same U two codes differed by a quarter in one of our tests. Real carriers in such a crystal may hop as small polarons, which are left out.", "The remaining notes are on the crystal's structure and ground state.", "In our tests on oxides, the gap in r²SCAN with a U missed measured ones by 0.5 eV on average, and was about as often too wide as too narrow.", "r²SCAN+U can choose the wrong magnetic order, or give one to a crystal that really has none."], "caution": "Some of these results are doubtful; see the notes after them.", "values": {"electron_mass_mₑ": 0.3, "electron_masses_by_direction_mₑ": {"at 2° from [10−1]": 0.29, "at 29° from the normal to the ab plane": 0.3, "along b": 0.31}, "electron_density_of_states_mass_mₑ": 0.29, "effective_density_of_conduction_states_at_300_K_per_cm3": 4e+18, "distance_to_the_next_conduction_band_of_its_spin_eV": 2.05, "hole_mass_mₑ": 14, "hole_masses_by_direction_mₑ": {"along c": 4.8, "along b": "over 50", "normal to the bc plane": "over 50"}, "hole_density_of_states_mass_mₑ": 11, "effective_density_of_valence_states_at_300_K_per_cm3": 9.1e+20, "distance_to_the_next_valence_band_of_its_spin_eV": 0.18}, "structure": {"cell": {"a": 9.364, "b": 8.899, "c": 5.169, "beta": 97.28}, "sites": [["Fe", "4e", 0, 0.0843, 0.25], ["Ga", "8f", 0.186, 0.4023, 0.2931], ["Ge", "4e", 0, 0.7315, 0.25], ["O", "8f", 0.1028, 0.2572, 0.0789], ["O", "8f", 0.1165, 0.1073, 0.6374], ["O", "8f", 0.129, 0.4151, 0.6289]], "relaxed_in": "r²SCAN+U (U = 2.5 eV on Fe)", "starting_structure": "a calculated one from the Alexandria database"}, "ground_state": {"method": "r²SCAN+U", "program": "dft", "energy_above_hull_meV_per_atom": 30, "magnetic_order": "antiferromagnetic", "kind_of_order_is_decided_in_this_method": false}, "notes_on_the_results": {"notes": ["Holes: 4.83 mₑ along c, 120 along b and 2200 normal to the bc plane, with a harmonic mean of 13.9. Their density-of-states mass, with all bands and valleys, is 11.0 mₑ. At the edge's own wavevector, the next band of its spin lies 0.37 eV lower. Among the states within 0.1 eV of the edge, that vertical distance falls to about 0.18 eV.", "The magnetic cell is twice as large as the crystal's primitive cell. That folds the bands, so the next band can be the same one, brought from another wavevector.", "The remaining notes are on the crystal's structure and ground state.", "The magnetic order is undecided, since the lowest states are too close to rank with confidence.", "The gap depends on the order: in r²SCAN+U and on the same k-points, another state, with a net moment of 4.0 μB per formula unit, has a gap that is 0.05 eV narrower."], "on_the_method": {"known_error": "We have no test on magnets or on bands as narrow as its holes', whose masses depend strongly on the functional and the U, and whose real carriers often hop as small polarons."}}, "run_times": {"this_property": ["r²SCAN+U single point with band energies, 6 runs (40 atoms, 96 k-points, spin-polarised): from 53 s (bands at 46 k-points) to 4.0 min (bands at 320 k-points) on 16 vCPUs (AMD EPYC), summing to 13 min.", "BoltzTraP2, band interpolation and Boltzmann transport (40 atoms, 6 bands, 319 irreducible k-points): 11 s on 4 vCPUs (AMD EPYC).", "Together these used 3.4 vCPU-hours."]}}